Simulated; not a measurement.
{"formula": "SeF", "space_group": "P1", "property": "spin–orbit splittings at the band edges", "method": {"name": "r²SCAN with spin–orbit coupling", "program": "dft", "known_error": "In our tests on 11 semiconductors with no atom heavier than tellurium, r²SCAN's split-off energies were typically 5% under the measured ones (in Carrier and Wei, arXiv:cond-mat/0403409), while its gaps are usually too narrow, and its spin splittings have had only one test against measurement (Sakano et al., arXiv:1205.3005)."}, "notes": ["The bands, and so the gap, were made self-consistent with spin–orbit coupling, with no atom moved.", "Coordinates of k are in the reciprocal axes of the conventional cell.", "The remaining notes are on the crystal's structure and ground state.", "The gap of a halide in r²SCAN+rVV10 is typically 25 to 35% too narrow, by our tests."], "values": {"r²SCAN_gap_without_the_coupling_eV": 1.2, "r²SCAN_gap_with_the_coupling_eV": 1.11, "valence_top_at": "near k = (0.38, 0.37, −0.58)", "conduction_bottom_at": "near k = (−0.51, 0.02, 0.46)", "valence_spin_splitting_meV": 180, "conduction_spin_splitting_meV": 7, "conduction_spin_splitting_coefficient_α_eV_Å": 0.15}, "structure": {"cell": {"a": 4.874, "b": 4.861, "c": 7.541, "alpha": 100.57, "beta": 103.21, "gamma": 105.19}, "sites": [["Se", "1a", 0, 0, 0], ["Se", "1a", 0.0069, 0.6572, 0.6195], ["Se", "1a", 0.3664, 0.8581, 0.189], ["Se", "1a", 0.5623, 0.6185, -0.0212], ["F", "1a", 0.131, 0.9684, 0.5235], ["F", "1a", 0.6583, 0.6945, 0.5509], ["F", "1a", 0.8182, 0.3326, 0.6877], ["F", "1a", 0.9585, 0.4286, 0.4031]], "relaxed_in": "r²SCAN+rVV10", "starting_structure": "a calculated one from the Alexandria database"}, "ground_state": {"method": "r²SCAN+rVV10", "program": "dft", "energy_above_hull_meV_per_atom": 40, "magnetic_order": "none"}, "notes_on_the_results": {"notes": ["Without the coupling, neither edge is a threefold level that lies clear of the other bands, so no split-off energy is given.", "Spins at the valence edge: the band's two branches lie 183 meV apart, with their spins roughly along [1 0 0]. The edge is a valley away from the k-points at which time reversal makes them meet, so it has no linear coefficient. Of such points the band comes nearest to the edge at the zone-boundary point k = (0.5, −0.5, 0), 237 meV lower, near which its branches part by 2αk, with α of 1.28 eV Å roughly along [2 1 0] and next to nothing across it.", "Spins at the conduction edge: the band's two branches lie 6.5 meV apart. The edge lies 0.042 Å⁻¹ from the zone-boundary point k = (0.5, 0, −0.5), where time reversal makes them meet, and under 1 meV lower than the band there. Near that point they part by 2αk, with a linear coefficient α of 0.15 eV Å roughly along [1 −1 0] and next to nothing across it. The edge's offset is partly in a direction with less splitting, and parts the levels only as 0.022 Å⁻¹ would at the largest α. The spins keep mostly to one axis, roughly along [3 −2 −1]. Their component along it makes up 96% of their squared length, with each direction of k weighted by its splitting squared. Rashba's pattern makes up 8% of the spins' squared length, with the same weights.", "The remaining notes are on the crystal's structure and ground state.", "Another structure of this formula, one from Alexandria in space group P1 too but with its atoms arranged differently, lies 7 meV per atom below the crystal."]}, "run_times": {"this_property": ["r²SCAN single point (8 atoms, 75 k-points): 11 s on 4 vCPUs (AMD EPYC).", "r²SCAN single point (8 atoms, 294 k-points): 12 s on 16 vCPUs (AMD EPYC).", "r²SCAN single point with band energies (8 atoms, 75 k-points, bands at 226 k-points): 10 s on 16 vCPUs (AMD EPYC).", "r²SCAN single point with band energies, 2 runs (8 atoms, 75 k-points): 12 s (bands at 15 k-points) and 19 s (bands at 51 k-points) on 4 vCPUs (AMD EPYC).", "r²SCAN+SOC single point with band energies (8 atoms, 75 k-points, with a search for the band edges over many further k-points): 25 s on 16 vCPUs (AMD EPYC).", "Together these used 15 vCPU-minutes."]}}